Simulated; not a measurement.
{"fragment": "Sc(C2H5)I2", "formula": "ScC2H5I2", "face": "Al₃Sc(111)", "about": "Part of a network of reactions for the thermal atomic layer deposition of Al3Sc on itself. The slab was cut from the crystal at rev-vdW-DF2's lattice (a = 4.094 Å), and is 7.3 Å thick, with its lowest 50% of atoms held and Al and Sc outermost. In rev-vdW-DF2 it had the lowest surface energy of 9 endings of 5 low-index faces that aren't polar, each in its smallest cell, at chemical potentials midway between those of the film's equilibria with its two neighbouring solids. In rev-vdW-DF2's tests of this slab with Cl, CO and an adatom, a finer k-mesh than the energies' moved an energy of adsorption by up to 0.03 eV (2.3%), a wider cell (where the site was the same) by 0.04 eV (2.8%), and more held layers by 0.11 eV (7.6%), where the percentages are of those energies' mean size.", "method": "Plane-wave PAW DFT. rev-vdW-DF2 made the structures and vibrations, from starts that learned potentials proposed, and r²SCAN+rVV10, optB88-vdW and RPBE are single points on those structures. optB88-vdW is close kin to rev-vdW-DF2, so their agreement shows little, and RPBE has no dispersion, so it binds large fragments too weakly. A star marks what is adsorbed. Each fragment is alone in its cell on a clean face, where a film that grows is crowded and rough. Energies are electronic, with no zero-point energy unless they say so. The slab is Al48Sc16, with its lowest 32 atoms held, in a cell of 1.16 nm² by 25 Å, with a dipole correction. Its k-mesh is 2×2 shifted for structures and 3×3 shifted for energies, which are extrapolated from a Gaussian smearing of 0.2 eV. Each energy had a search for lower electronic states. rev-vdW-DF2's also tested for a magnet, and the other methods have spin only where it found one. Free molecules and solids were relaxed in rev-vdW-DF2 too, in cells and meshes of their own, and each method has one cutoff for them and the slab. Atoms count as bonded within 1.22 times the sum of their covalent radii plus 0.1 Å, and hollows of different stacking aren't told apart. Wavenumbers are with the slab held still, so by the reduced mass the stretch of a bond to one of its atoms is too low, by up to about half where that atom is much the lighter.", "search": "The learned potential PET-MAD relaxed 112 starts, which were made by docking it at random sites. It then tried 96 changes to the lowest. Another learned potential relaxed 144 more starts. DFT relaxed 5 of the proposed structures.", "known_errors": ["Against 9 binding energies of H, O and small molecules on Ru, Rh and Ir, derived from measurements, the mean absolute error was 0.33 eV (29% of the mean size) in rev-vdW-DF2, 0.49 (43%) in r²SCAN+rVV10, 0.33 (29%) in optB88-vdW and 0.29 (25%) in RPBE. In rev-vdW-DF2, all of them were too strong. RPBE's error is mostly that of NH₃ and two alkanes, which it binds too weakly or not at all. In rev-vdW-DF2, 7 differences between them of over 0.2 eV (0.61 on average) were 25% off, and 100% had the right sign. So rev-vdW-DF2 missed our pass mark (0.2 eV and 25%, with differences under 50% off and 85% right in sign). Trends between faces are barely tested. No measured case had a halogen, a precursor or a large ligand, or was on Mo or a compound.", "In all 26 whole reactions that were checked against tabulated enthalpies (of metal halides, carbonyls and RuO₄), all four methods put the way from the gaseous precursor to the film too far uphill, by a mean 1.6 to 1.9 eV a molecule (47% to 57% of the mean size). Their spread doesn't show this error, and how it's shared among the steps is unknown.", "A random 75 early fragments were searched again, about three times as hard and from another seed. In rev-vdW-DF2 that found a state over 0.1 eV lower (3% of a mean formation energy) in 6 of them, by at most 0.8 eV. The larger ones among them had had about 50 to 65 starts on PET-MAD, where later ones have 112."], "first_starts_that_became_something_else_on_PET-MAD": {"ScI2* + C2H5*": 2}, "formation_energy_eV": {"reaction": "Sc(solid) + 2 CH4(g) + 2 HI(g) → Sc(C2H5)I2* + 2.5 H2(g)", "rev-vdW-DF2": -4.29, "r²SCAN+rVV10": -4.51, "optB88-vdW": -4.5, "RPBE": -2.73, "range": "1.78 eV, 44% of their mean size (0.22 eV without RPBE)", "signs": "agree"}, "in_rev-vdW-DF2": {"bonded": "Sc to 3 Al and 1 Sc; C to 1 Sc; H to 1 Sc; I to 1 Sc (×2)", "bonds_to_the_slab_Å": {"Sc1–Al(s)": [2.8, 2.83, 2.98], "Sc1–Sc(s)": [3.46], "C2–Sc(s)": [2.53], "H4–Sc(s)": [2.25], "I9–Sc(s)": [2.93], "I10–Sc(s)": [2.98]}, "own_bonds_Å": {"Sc1–C2": 2.26, "Sc1–C5": 2.69, "C2–C5": 1.53, "Sc1–I9": 2.94, "Sc1–I10": 2.89}, "bader_charge_e": -0.43, "bader_charges_e": {"Sc1": 1.45, "C2": -0.51, "C5": -0.02, "I9": -0.64, "I10": -0.64}, "work_function_eV": {"clean": 4.43, "with_it": 4.37}, "d_band_centre_of_the_bonded_atoms_when_clean_eV": 1.95, "largest_move_of_a_slab_atom_Å": 0.31, "wavenumbers_cm-1": "22 28 47 57 65 80 86 100 129 175 185 207 231 262 341 526 853 909 966 1132 1187 1358 1383 1402 1478 2765 2791 2850 2939 2999", "poses_and_their_eV_above_it_on_the_structures_mesh": [["Sc to 3 Al and 1 Sc; C to 1 Sc; H to 1 Sc; I to 1 Sc (×2)", 0.0], ["Sc to 3 Al and 1 Sc; C to 1 Sc (×2); I to 1 Sc (×2)", 0.1], ["Sc to 3 Al; C to 1 Sc; I to 1 Sc (×2)", 0.17]], "structure_Å": "Sc1 0.00 0.00 1.96; C2 -0.22 2.18 2.49; H3 -1.22 1.92 2.91; H4 -0.31 3.28 2.27; C5 0.87 1.99 3.55; H6 1.12 0.92 3.76; H7 0.60 2.40 4.54; H8 1.82 2.44 3.22; I9 2.21 -1.71 2.89; I10 -2.33 -1.41 2.92; Sc(s) -0.04 2.90 0.07; Al(s) -0.04 -2.09 -0.16; Al(s) -1.64 0.60 -0.26; Al(s) 1.59 0.60 -0.27; Sc(s) 2.82 -1.96 0.03; Sc(s) -2.88 -1.95 0.05"}, "run_times": ["a search for a fragment's poses with the learned potential PET-MAD (74 atoms): 592 s on 16 vCPUs (AMD EPYC).", "relaxations with a learned potential, and not DFT (74 atoms): 33 s on one shared H100.", "rev-vdW-DF2 relaxation of a slab, 6 runs (64 to 74 atoms): 17 to 468 s each on 16 vCPUs (AMD EPYC, Intel Xeon).", "rev-vdW-DF2 single point on a slab, with a search for lower electronic states, 3 runs (64 to 74 atoms): 14 to 143 s each on 16 vCPUs (AMD EPYC).", "r²SCAN+rVV10 single point on a slab, with a search for lower electronic states, 2 runs (64 to 74 atoms): 59 to 108 s each on 16 vCPUs (AMD EPYC).", "optB88-vdW single point on a slab, with a search for lower electronic states, 2 runs (64 to 74 atoms): 23 to 80 s each on 16 vCPUs (AMD EPYC, Intel Xeon).", "RPBE single point on a slab, with a search for lower electronic states, 2 runs (64 to 74 atoms): 12 to 31 s each on 16 vCPUs (AMD EPYC, Intel Xeon).", "rev-vdW-DF2 force constants of an adsorbate by finite differences in the DFT code, 2 runs (74 atoms): 255 to 581 s each on 16 vCPUs (AMD EPYC, Intel Xeon)."]}